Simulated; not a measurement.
{"formula": "Fe9ZnGe2", "space_group": "I4/mmm", "property": "Bader charges", "method": {"name": "r²SCAN, with Bader's analysis of the density", "program": "our DFT code", "known_error": "In our tests on over 100 crystals, our DFT code's and VASP's mean charges of an element differed by 0.01 e in the median, and by about 0.3 e at most, in perchlorates, where our DFT code's match a calculation with all the electrons."}, "notes": ["Sites are numbered by element in the order of the structure's list, and are given only where an element's atoms differ by 0.05 e or more.", "A Bader charge is not an oxidation state: in a salt it's usually smaller, and in an alloy it also counts how the atoms share the space.", "Our own script averages the atoms' charges, and gives any maximum of the density on a bond between two like atoms of a non-metal or metalloid to those atoms.", "Electrons between the atoms, as in an electride, count as an atom's unless the density has a maximum there.", "The remaining notes are on the crystal's structure and ground state.", "r²SCAN puts the magnetic metals Cr, Fe and Co too low in energy beside many of their compounds, so one that has been made can seem unstable, most of all where that element is among its competing phases.", "r²SCAN can give a metal moments that are too large, or that the real one lacks, and can choose the wrong order."], "structure": {"cell": {"a": 3.796, "c": 20.159}, "sites": [["Fe", "2a", 0, 0, 0], ["Fe", "4d", 0, 0.5, 0.25], ["Fe", "4e", 0, 0, 0.3326], ["Fe", "8g", 0, 0.5, 0.0832], ["Zn", "2b", 0, 0, 0.5], ["Ge", "4e", 0, 0, 0.1667]], "relaxed_in": "r²SCAN", "starting_structure": "a calculated one, made by putting other elements into a structure from the Materials Project or the Crystallography Open Database and relaxing it with the learned potential PET-OMat"}, "values": {"mean_charges_e": {"Fe": 0.1, "Zn": -0.08, "Ge": -0.41}, "charges_of_unlike_sites_e": {"Fe1": 0.0, "Fe2": 0.14, "Fe3": 0.1, "Fe4": 0.11}, "mean_basin_volumes_Å3": {"Fe": 11.5, "Zn": 12.0, "Ge": 14.7}}, "ground_state": {"method": "r²SCAN", "program": "our DFT code", "energy_above_hull_meV_per_atom": 51, "magnetic_order": "ferromagnetic"}, "run_times": {"this_property": ["Our DFT code, r²SCAN single point with Bader charges (12 atoms, 675 k-points, spin-polarised): 37 s on 16 vCPUs (AMD EPYC)."]}}